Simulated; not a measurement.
{"formula": "Dy(IO3)3", "space_group": "P2_1/c", "property": "Bader charges", "method": {"name": "r²SCAN, with Bader's analysis of the density", "program": "our DFT code", "known_error": "In our tests on ten compounds of lanthanides with 4f in the core, our DFT code's charge on the lanthanide was 0.03 to 0.08 e higher than VASP's, and no other element's differed by more."}, "notes": ["Sites are numbered by element in the order of the structure's list, and are given only where an element's atoms differ by 0.05 e or more.", "A Bader charge is not an oxidation state: in a salt it's usually smaller, and in an alloy it also counts how the atoms share the space.", "Our own script averages the atoms' charges, and gives any maximum of the density on a bond between two like atoms of a non-metal or metalloid to those atoms.", "The values leave out spin–orbit coupling.", "The remaining notes are on the crystal's structure and ground state.", "Dy is calculated as trivalent, with its 4f electrons held in the core, so their moment and levels are left out. Its PAW file is pslibrary's, regenerated with an added f projector that was set by agreement with VASP.", "The gap in r²SCAN is usually too narrow, but the 4f levels that are left out, above all Pr's and Tb's, can really lie inside a wide gap, and make the real one narrower still.", "The ground state's values with spin–orbit coupling are our DFT code's without it, plus the changes that VASP finds in r²SCAN, since our DFT code can't add it with our PAW files that hold 4f electrons in the core."], "values": {"mean_charges_e": {"Dy": 2.32, "I": 2.73, "O": -1.17}, "charges_of_unlike_sites_e": {"I1": 2.75, "I2": 2.75, "I3": 2.69, "O1": -1.18, "O2": -1.19, "O3": -1.17, "O4": -1.22, "O5": -1.14, "O6": -1.15, "O7": -1.12, "O8": -1.16, "O9": -1.18}, "mean_basin_volumes_Å3": {"Dy": 13.2, "I": 16.4, "O": 15.0}}, "structure": {"cell": {"a": 8.718, "b": 6.03, "c": 16.512, "beta": 114.62}, "sites": [["Dy", "4e", 0.1471, 0.211, 0.1038], ["I", "4e", 0.0763, 0.1861, 0.3572], ["I", "4e", 0.3555, 0.6488, 0.521], ["I", "4e", 0.4185, 0.5988, 0.8012], ["O", "4e", 0.0567, 0.0573, 0.6863], ["O", "4e", 0.0914, 0.607, 0.6689], ["O", "4e", 0.1212, 0.1272, 0.472], ["O", "4e", 0.1272, 0.6253, 0.4884], ["O", "4e", 0.3442, 0.5868, 0.889], ["O", "4e", 0.3422, 0.1741, 0.2558], ["O", "4e", 0.3529, 0.0668, 0.9415], ["O", "4e", 0.3628, 0.0134, 0.6368], ["O", "4e", 0.3934, 0.0256, 0.1179]], "relaxed_in": "r²SCAN", "starting_structure": "a calculated one from the Materials Project"}, "ground_state": {"method": "r²SCAN", "program": "our DFT code", "energy_above_hull_meV_per_atom": 0, "magnetic_order_without_4f_moments": "none"}, "run_times": {"this_property": ["Our DFT code, r²SCAN single point with Bader charges (52 atoms, 48 k-points): 47 s on 16 vCPUs (AMD EPYC)."]}}